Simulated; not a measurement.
{"formula": "C18H20N6O6", "space_group": "P-1", "property": "band gap", "method": {"name": "HSE06, without phonons or spin–orbit coupling, but for the values that name the coupling", "program": "dft", "known_error": "In our tests on crystals of molecules or rare-gas atoms, HSE06's gap was 2 to 4.6 eV narrower than our G₀W₀'s and 3.8 narrower than one measured band gap, though 0.3 above one edge of absorption."}, "notes": ["Coordinates of k are in the reciprocal axes of the conventional cell."], "caution": "The crystal's structure or ground state is in some doubt; see the notes after the results.", "structure": {"cell": {"a": 7.45, "b": 8.532, "c": 8.552, "alpha": 65.75, "beta": 75.24, "gamma": 65.55}, "sites": [["C", "2i", 0.0138, 0.1321, 0.3403], ["C", "2i", 0.1724, 0.872, 0.5783], ["C", "2i", 0.1848, 0.0059, 0.4175], ["C", "2i", 0.1659, 0.6573, 0.2903], ["C", "2i", 0.1761, 0.4956, 0.2752], ["C", "2i", 0.206, 0.7905, 0.1448], ["C", "2i", 0.228, 0.4731, 0.1181], ["C", "2i", 0.2708, 0.6128, 0.9702], ["C", "2i", 0.3608, 0.7323, 0.6566], ["H", "2i", 0.0256, 0.2342, 0.2144], ["H", "2i", 0.1284, 0.6776, 0.4129], ["H", "2i", 0.1479, 0.3862, 0.3891], ["H", "2i", 0.2017, 0.9202, 0.1407], ["H", "2i", 0.2422, 0.3496, 0.1007], ["H", "2i", 0.2812, 0.8778, 0.8851], ["H", "2i", 0.3295, 0.01, 0.3525], ["H", "2i", 0.3202, 0.4811, 0.8041], ["H", "2i", 0.4455, 0.8014, 0.6742], ["H", "2i", 0.456, 0.6634, 0.5663], ["O", "2i", 0.2528, 0.1772, 0.9415], ["O", "2i", 0.3189, 0.0781, 0.7283], ["O", "2i", 0.3193, 0.3479, 0.6803], ["N", "2i", 0.2557, 0.7681, 0.9892], ["N", "2i", 0.2969, 0.201, 0.7845], ["N", "2i", 0.3294, 0.5918, 0.8167]], "relaxed_in": "r²SCAN+rVV10", "starting_structure": "a measured one from the Crystallography Open Database"}, "values": {"band_gap_eV": 4.02, "gap_type": "indirect", "valence_top_at": "zone-boundary point k = (0.5, 0, 0.5)", "conduction_bottom_at": "zone-boundary point k = (0.5, 0.5, 0)", "least_direct_gap_eV": 4.11, "least_direct_gap_at": "zone-boundary point k = (0.5, 0.5, 0)", "band_gap_with_spin_orbit_eV": 4.02}, "ground_state": {"method": "r²SCAN+rVV10", "program": "dft", "energy_above_hull_meV_per_atom": 340, "band_gap_eV": 3.2, "magnetic_order": "none"}, "notes_on_the_results": {"notes": ["Spin–orbit coupling doesn't change the gap in r²SCAN on this structure, and so is taken not to change HSE06's.", "The remaining notes are on the crystal's structure and ground state.", "Its volume ends 6% smaller and its cell's a ends 6% shorter than in the measured structure from which it began. The calculation leaves out thermal and zero-point expansion."]}, "run_times": {"this_property": ["HSE06 single point with band energies (50 atoms, 18 k-points, bands at 6 k-points): 26 s on 16 vCPUs (AMD EPYC).", "r²SCAN single point, 2 runs (50 atoms): 6 s (3×3×3 k-mesh) and 13 s (100 k-points) on 16 vCPUs (AMD EPYC).", "r²SCAN single point with band energies, 3 runs (50 atoms, 3×3×3 k-mesh): from 6 s (bands at 15 k-points) to 21 s (bands at 126 k-points) on 16 vCPUs (AMD EPYC), summing to 40 s.", "r²SCAN+SOC single point with band energies (50 atoms, 3×3×3 k-mesh, with a search for the band edges over many further k-points): 21 s on 16 vCPUs (AMD EPYC).", "Together these used 28 vCPU-minutes.", "Of these, the runs added for a study of the band edges with spin–orbit coupling (methods run: r²SCAN, r²SCAN+SOC) used 21 vCPU-minutes.", "A calculation may also rest on runs that weren't added for it."]}}